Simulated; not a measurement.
{"material": "amorphous Ti₄₇Si₃₁Nb₂₂ oxide", "nominal_atomic_percent": {"Nb": 7.07, "O": 67.85, "Si": 9.97, "Ti": 15.11}, "how_its_cells_were_made": "The learned potential PET-MAD-S 1.6 cooled 6 melts of about 100 atoms (starting temperature 3600 to 4000 K) at 79 to 87 K/ps, with its pressure corrected to DFT's, to 45% of their starting temperature, and then to 300 K in a few ps. VASP, in r²SCAN+rVV10 without spin, then relaxed each glass's atoms and volume at 0 K. Springs kept the hot anions from pairing. So fast a quench leaves more disorder than a real glass has, and the composition may really crystallise or unmix.", "cell": "Number 1 of 6. One cell's values scatter about the glass's.", "atoms_in_the_cell": {"Nb": 8, "O": 70, "Si": 10, "Ti": 15}, "structure": {"method": "A learned potential's quench, last relaxed in r²SCAN+rVV10 by our DFT code.", "cubic_cell_side_angstrom": 11.221, "positions_angstrom": {"Nb": [[9.47, 8.42, 3.73], [0.64, 0.11, 10.94], [9.29, 4.05, 0.91], [1.49, 8.81, 3.83], [1.94, 6.64, 9.35], [3.22, 6.17, 5.95], [4.96, 8.89, 7.52], [2.89, 1.18, 3.74]], "O": [[2.63, 2.58, 4.97], [7.04, 0.41, 4.68], [7.11, 5.25, 3.83], [6.62, 5.14, 6.61], [0.96, 1.94, 0.02], [8.65, 8.51, 2.06], [6.47, 9.24, 0.6], [11.07, 8.05, 6.25], [10.33, 5.52, 6.95], [9.95, 2.0, 7.85], [9.21, 8.62, 8.08], [7.71, 4.76, 0.11], [2.28, 7.2, 11.14], [1.48, 3.03, 8.73], [3.78, 1.78, 7.56], [2.05, 0.07, 9.61], [3.19, 4.43, 6.83], [0.11, 7.45, 3.7], [0.3, 0.12, 1.62], [1.65, 0.89, 6.98], [2.93, 1.83, 2.05], [8.48, 10.74, 0.72], [10.75, 0.66, 5.19], [0.64, 5.39, 9.72], [11.13, 10.24, 7.62], [8.45, 3.9, 7.98], [9.2, 0.79, 2.85], [6.32, 9.76, 6.44], [5.94, 2.8, 4.19], [8.41, 0.18, 6.79], [2.29, 8.49, 2.23], [7.46, 1.61, 9.1], [1.19, 9.53, 0.09], [10.47, 4.51, 4.56], [8.65, 2.02, 0.46], [6.59, 8.72, 8.98], [2.38, 6.81, 7.51], [2.58, 7.9, 4.94], [4.46, 5.36, 4.73], [5.02, 4.5, 0.29], [3.39, 5.29, 9.49], [7.96, 6.47, 8.64], [0.53, 3.14, 6.26], [5.96, 6.79, 10.9], [4.65, 0.59, 3.8], [8.62, 8.34, 10.61], [9.99, 3.43, 10.17], [1.44, 5.56, 5.22], [4.12, 8.25, 9.13], [9.19, 6.74, 4.6], [6.23, 4.69, 9.21], [8.43, 9.43, 4.9], [3.9, 9.21, 0.35], [2.44, 3.88, 0.12], [4.88, 11.21, 8.83], [11.21, 4.02, 1.02], [8.65, 2.99, 5.68], [4.4, 2.69, 9.87], [8.81, 3.38, 2.59], [10.84, 9.76, 3.66], [4.74, 7.37, 6.54], [1.89, 10.81, 3.96], [6.73, 1.13, 2.17], [6.17, 2.24, 7.03], [9.35, 5.69, 1.97], [1.93, 4.35, 2.94], [10.23, 0.34, 10.0], [3.44, 9.88, 7.03], [0.65, 2.22, 3.26], [0.53, 7.97, 8.87]], "Si": [[7.55, 10.53, 5.74], [8.22, 0.88, 1.57], [10.81, 8.67, 7.76], [7.33, 5.09, 8.06], [8.09, 8.03, 9.08], [6.14, 1.28, 3.69], [8.05, 9.17, 0.66], [2.43, 8.65, 0.6], [6.27, 5.21, 10.76], [3.82, 4.08, 10.49]], "Ti": [[8.87, 4.99, 3.54], [11.05, 0.66, 6.9], [0.7, 3.62, 10.2], [7.92, 1.98, 7.08], [9.99, 3.75, 6.67], [5.39, 1.71, 8.69], [10.9, 0.49, 3.3], [6.01, 4.47, 4.99], [9.16, 1.81, 9.74], [5.31, 8.44, 10.63], [10.95, 6.37, 5.48], [1.01, 3.76, 4.42], [1.58, 3.16, 1.66], [3.03, 0.11, 8.1], [2.33, 2.86, 7.07]]}}, "density": {"method": "The volume that VASP's r²SCAN+rVV10 gave after the learned potential's quench.", "known_error": "It was 4% from the measured density (root mean square) in 45 oxide glasses and dense films.", "g_per_cm3": 3.36}, "thermal_conductivity": {"method": "Calculated by the harmonic theory of Allen and Feldman, in r²SCAN+rVV10 without spin, by our plane-wave PAW DFT code. That relaxed the cell's atoms again at its volume, to 0.003 eV/Å, and found its force constants by perturbation theory, at 500 eV and Γ. They were interpolated to 4×4×4 wavevectors, with the long-ranged forces of the Born charges. A mode's diffusivity sums its couplings to the others by the heat flux, and we gave that sum's delta function a Gaussian's standard deviation of 1.2 meV, which is four spacings of the lower half of the modes. The modes have Bose–Einstein statistics, and the structure is frozen at every temperature. Anharmonicity, the long free paths of sound waves, any electrons' heat and a film's interfaces are left out.", "known_error": "It usually reads low, and it failed its check on films. For about 55 bulk oxide glasses at room temperature, it gave a median 0.8 of the measured value, and 0.65 to 1.1 for eight in ten. About a quarter of those were measured as diffusivities, which we multiplied by our own heat capacities. For 19 oxide and nitride films the median was 0.8 too, but that range was 0.5 to 1.6, and it predicted the changes between one laboratory's films no better than assuming none. In–Zn and In–Ga–Zn oxides read 0.45 to 0.75, and no oxide of Hf or Zr could be checked. Other temperatures are nearly unchecked, and the cold values can be much lower still, as Si₃N₄'s was at 100 K.", "at_300_k_w_per_m_k": 0.92, "along_x_y_and_z_at_300_k_w_per_m_k": [0.866, 0.927, 0.968], "by_temperature_w_per_m_k": {"100 K": 0.46, "150 K": 0.638, "200 K": 0.763, "250 K": 0.853, "300 K": 0.92, "400 K": 1.01, "500 K": 1.06, "600 K": 1.1}}, "dielectric_response": {"method": "Perturbation theory in r²SCAN+rVV10 by our DFT code, on a shifted 2×2×2 mesh, with the ions' part from the harmonic modes at Γ. One soft mode can dominate that part in a cell.", "known_error": "These weren't themselves checked against measurements. In 356 oxide cells both constants were a median 2% above those of a method in VASP, whose static constant erred by about 25% against measured oxides. That one was 1.6 to 1.8 times too high for five of nine films with much La or Zr, and only 0.4 to 0.6 of the four highest measured constants, those of Nb₂O₅, SrTa₂O₆, LaLuO₃ and a bismuth borate.", "electronic_dielectric_constant": 3.88, "static_dielectric_constant": 15.3, "mean_born_charges_e": {"Nb": 5.93, "O": -2.29, "Si": 4.06, "Ti": 4.83}}, "run_times": ["r²SCAN+rVV10 relaxation, perturbation theory with a field and Allen–Feldman sums in our DFT code (103 atoms): 593 s on 16 vCPUs (AMD EPYC)."]}